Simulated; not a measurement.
{"formula": "Cs3Tl3SrBr8", "space_group": "R-3m", "property": "Bader charges", "method": {"name": "r²SCAN+rVV10, with Bader's analysis of the density", "program": "our DFT code", "known_error": "In our tests on over 100 crystals, our DFT code's and VASP's mean charges of an element differed by 0.01 e in the median, and by about 0.3 e at most, in perchlorates, where our DFT code's match a calculation with all the electrons."}, "notes": ["A Bader charge is not an oxidation state: in a salt it's usually smaller, and in an alloy it also counts how the atoms share the space.", "Our own script averages the atoms' charges, and gives any maximum of the density on a bond between two like atoms of a non-metal or metalloid to those atoms.", "The values leave out spin–orbit coupling.", "The remaining notes are on the crystal's structure and ground state.", "Without spin–orbit coupling, the gap in r²SCAN+rVV10 of a halide of Tl or Pb is typically about 10% too narrow.", "With spin–orbit coupling a gap in r²SCAN+rVV10 is usually too narrow, so it needn't be nearer the real one than the gap without."], "values": {"mean_charges_e": {"Cs": 0.84, "Tl": 0.69, "Sr": 1.58, "Br": -0.77}, "mean_basin_volumes_Å3": {"Cs": 39.6, "Tl": 33.9, "Sr": 19.5, "Br": 43.3}}, "structure": {"cell": {"a": 9.469, "c": 25.001}, "sites": [["Cs", "9d", 0.5, 0, 0.5], ["Tl", "9e", 0.5, 0, 0], ["Sr", "3a", 0, 0, 0], ["Br", "6c", 0, 0, 0.2578], ["Br", "18h", 0.153, 0.847, 0.0695]], "relaxed_in": "r²SCAN+rVV10", "starting_structure": "a calculated one from the Alexandria database"}, "ground_state": {"method": "r²SCAN+rVV10", "program": "our DFT code", "energy_above_hull_meV_per_atom": 56, "magnetic_order": "none"}, "notes_on_the_results": {"notes": ["The basins leave out 9% of the cell, where the density is under 0.001 electrons per bohr³."]}, "run_times": {"this_property": ["Our DFT code, r²SCAN+rVV10 single point with Bader charges (15 atoms, 4×4×4 k-mesh): 46 s on 4 vCPUs (Intel Xeon)."]}}